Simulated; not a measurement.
{"formula": "Ag2TeS3", "space_group": "Cc", "property": "elastic stiffness", "method": {"name": "r²SCAN, from the stresses under strains of about 1% with the atoms relaxed, at 0 K", "program": "dft", "known_error": "In our tests of r²SCAN on semiconductors and insulators without moments, the bulk modulus was typically 6% from the measured one (167 crystals), and the shear modulus 4%, mostly too high (57)."}, "notes": ["The constants are the independent ones, in Voigt's notation, with x along a and y in the plane of a and b.", "The first three moduli are a polycrystal's, as Hill's means of Reuss's and Voigt's bounds, and they give the sound speeds and the Debye temperature. The hydrostatic bulk modulus is a single crystal's, in the limit of zero pressure. The minimum conductivity is Cahill's estimate of what vibrations alone would carry in the same solid fully disordered, at high temperature, and isn't the crystal's.", "An elastically stable crystal can still have unstable vibrations.", "The values leave out spin–orbit coupling.", "The remaining notes are on the crystal's structure and ground state.", "r²SCAN puts Cu's and Ag's filled d levels too high, so such a compound's gap is typically 0.6 to 1.1 eV too narrow, and can close."], "caution": "Some of these results are doubtful; see the notes after them.", "structure": {"cell": {"a": 6.832, "b": 11.562, "c": 7.987, "beta": 115.79}, "sites": [["Ag", "4a", 0, 0.0499, 0], ["Ag", "4a", 0.004, 0.2808, 0.455], ["Te", "4a", 0.0149, 0.3954, 0.9857], ["S", "4a", 0.2308, 0.2287, 0.1007], ["S", "4a", 0.2598, 0.4601, 0.6801], ["S", "4a", 0.281, 0.128, 0.6375]], "relaxed_in": "r²SCAN", "starting_structure": "a measured one from the Crystallography Open Database"}, "values": {"bulk_modulus_GPa": 29.5, "shear_modulus_GPa": 11.6, "young_modulus_GPa": 30.8, "poisson_ratio": 0.33, "elastically_stable": true, "elastic_constants_GPa": {"C11": 55.8, "C12": 29.1, "C13": 16.8, "C22": 62.7, "C23": 23.2, "C33": 38.9, "C44": 11.8, "C55": 9.3, "C66": 16.1, "C15": -2.2, "C25": 5.4, "C35": 9.4, "C46": 5.2}, "density_g_per_cm3": 5.14, "hydrostatic_bulk_modulus_GPa": 26.1, "bulk_modulus_bounds_GPa": [26.1, 32.8], "shear_modulus_bounds_GPa": [9.9, 13.3], "universal_anisotropy_index": 2.0, "bulk_over_shear_modulus": 2.54, "young_moduli_along_x_y_z_GPa": [35.7, 40.5, 21.6], "linear_compressibilities_along_x_y_z_per_TPa": [5.6, 5.95, 26.8], "longitudinal_sound_speed_km_per_s": 2.96, "transverse_sound_speed_km_per_s": 1.5, "mean_sound_speed_km_per_s": 1.68, "debye_temperature_K": 175, "minimum_lattice_thermal_conductivity_W_per_m_K": 0.4}, "ground_state": {"method": "r²SCAN", "program": "dft", "energy_above_hull_meV_per_atom": 0, "magnetic_order": "none"}, "notes_on_the_results": {"notes": ["The crystal is so anisotropic that its polycrystal's shear modulus, and what follows from that, is only a rough guide."]}, "run_times": {"this_property": ["r²SCAN relaxation in a fixed cell for the elastic constants, 9 runs (12 atoms, 80 k-points): from 14 s (5 steps) to 28 s (6 steps) on 16 vCPUs (AMD EPYC), summing to 3.3 min."]}}